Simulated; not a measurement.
{"formula": "Ba2V2Te2O11", "space_group": "P2_1/m", "property": "electric field gradients and quadrupole couplings", "method": {"name": "r²SCAN", "program": "dft", "known_error": "In our tests on 74 crystals, 83 quadrupole couplings of various elements lay typically 10% from the measured ones, and within 25% four times in five, though small ones can be far off."}, "notes": ["The gradients are for atoms at rest. Vzz is the tensor's principal value of largest size. A coupling is the size of eQVzz/h, for the isotope's tabulated quadrupole moment Q (Stone, IAEA, INDC(NDS)-0833, 2021). A site's number counts its element's sites in the structure's order.", "Spin–orbit coupling is left out, which can move the gradients at and beside Te. In our tests it moved some heavy elements' by next to nothing, and Bi's in Bi₂Se₃ by over half.", "The remaining notes are on the crystal's structure and ground state.", "In our tests on thirteen oxides of pentavalent V, the gap in r²SCAN was from 13% narrower than the measured one to 30% wider, and more often wider."], "caution": "Some of these results are doubtful; see the notes after them.", "values": {"sites": {"Ba1": {"Vzz_1e21_V_per_m2": 6.53, "asymmetry": 0.81, "isotope": "137Ba", "quadrupole_coupling_size_MHz": 37.2, "highest_NQR_line_MHz": 20.6}, "Ba2": {"Vzz_1e21_V_per_m2": 7.82, "asymmetry": 0.14, "isotope": "137Ba", "quadrupole_coupling_size_MHz": 44.6, "highest_NQR_line_MHz": 22.4}, "V1": {"Vzz_1e21_V_per_m2": 2.23, "asymmetry": 0.67, "Vzz_axis": "along c", "isotope": "51V", "quadrupole_coupling_size_MHz": 2.8, "highest_NQR_line_MHz": 0.572}, "V2": {"Vzz_1e21_V_per_m2": -4.79, "asymmetry": 0.7, "Vzz_axis": "towards a neighbouring O", "isotope": "51V", "quadrupole_coupling_size_MHz": 6.02, "highest_NQR_line_MHz": 1.22}, "Te": {"Vzz_1e21_V_per_m2": -57.8, "asymmetry": 0.28}, "O1": {"Vzz_1e21_V_per_m2": 9.77, "asymmetry": 0.93, "isotope": "17O", "quadrupole_coupling_size_MHz": 6.05, "highest_NQR_line_MHz": 1.62}, "O2": {"Vzz_1e21_V_per_m2": -6.04, "asymmetry": 0.12, "isotope": "17O", "quadrupole_coupling_size_MHz": 3.74, "highest_NQR_line_MHz": 1.12}, "O3": {"Vzz_1e21_V_per_m2": -3.03, "asymmetry": 0.8, "isotope": "17O", "quadrupole_coupling_size_MHz": 1.87, "highest_NQR_line_MHz": 0.512}, "O4": {"Vzz_1e21_V_per_m2": 0.78, "asymmetry": 0.05, "isotope": "17O", "quadrupole_coupling_size_MHz": 0.483, "highest_NQR_line_MHz": 0.145}, "O5": {"Vzz_1e21_V_per_m2": -2.07, "asymmetry": 0.25, "isotope": "17O", "quadrupole_coupling_size_MHz": 1.28, "highest_NQR_line_MHz": 0.38}, "O6": {"Vzz_1e21_V_per_m2": 11.5, "asymmetry": 0.09, "isotope": "17O", "quadrupole_coupling_size_MHz": 7.11, "highest_NQR_line_MHz": 2.13}, "O7": {"Vzz_1e21_V_per_m2": 5.89, "asymmetry": 0.22, "isotope": "17O", "quadrupole_coupling_size_MHz": 3.64, "highest_NQR_line_MHz": 1.08}, "O8": {"Vzz_1e21_V_per_m2": 1.58, "asymmetry": 0.94, "isotope": "17O", "quadrupole_coupling_size_MHz": 0.977, "highest_NQR_line_MHz": 0.261}}}, "structure": {"cell": {"a": 7.525, "b": 7.684, "c": 9.629, "beta": 93.81}, "sites": [["Ba", "2e", 0.1313, 0.25, 0.3556], ["Ba", "2e", 0.8662, 0.25, 0.9275], ["V", "2e", 0.3887, 0.25, 0.0754], ["V", "2e", 0.6854, 0.25, 0.5131], ["Te", "4f", 0.289, 0.0359, 0.7382], ["O", "2e", 0.1959, 0.25, 0.6464], ["O", "2e", 0.3385, 0.25, 0.8896], ["O", "2e", 0.4846, 0.25, 0.4346], ["O", "2e", 0.6145, 0.25, 0.1175], ["O", "2e", 0.6787, 0.25, 0.6832], ["O", "4f", 0.082, 0.5195, 0.8195], ["O", "4f", 0.1949, 0.5676, 0.5507], ["O", "4f", 0.2957, 0.0751, 0.1422]], "relaxed_in": "r²SCAN", "starting_structure": "a measured one from the Crystallography Open Database"}, "ground_state": {"method": "r²SCAN", "program": "dft", "energy_above_hull_meV_per_atom": 2, "magnetic_order": "none"}, "notes_on_the_results": {"notes": ["By Löwdin's projections, V1's d orbitals hold 3.32 electrons, and dxy + dx²−y² − (dxz + dyz)/2 − dz² is +0.14, with z along the axis of Vzz; V2's d orbitals hold 3.31 electrons, and dxy + dx²−y² − (dxz + dyz)/2 − dz² is −0.18, with z along the axis of Vzz. These counts move charge from anions to cations, so they compare only between sites with like neighbours, and to about 0.03 electron. A positive imbalance makes Vzz more positive, but uneven p orbitals, which aren't counted, often outweigh it.", "Where the asymmetry is near 1, Vzz's sign and axis say little."]}, "run_times": {"this_property": ["r²SCAN single point with electric field gradients (34 atoms, 72 k-points): 16 s on 16 vCPUs (AMD EPYC).", "r²SCAN single point (34 atoms, 72 k-points): 25 s on 16 vCPUs (AMD EPYC).", "Together these used 11 vCPU-minutes."]}}